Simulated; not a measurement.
{"material": "amorphous SiO₂/largely crystalline HfO₂ with an oxide layer of 75% W and 25% Na", "family": "dipole layers between amorphous silica and largely crystalline hafnia", "design": {"dopant": "W", "codopant": "Na", "share": 25}, "added_cations_1e14_per_cm2": {"Na": 1.81, "W": 5.44}, "method": "Learned potentials made this structure. NEP89 quenched the two films, and PET-MAD relaxed them, and then, with every mass set to 25 u, melted the middle of the stack at 5000 K, held it at 3200 K for 4.5 ps, cooled it to 1400 K in 9 ps and then to 100 K, and relaxed it. r²SCAN at 500 eV (PAW, Γ point, dipole correction) then relaxed it for up to 12 steps, towards 0.12 eV/Å. Atoms tagged 0 stayed where the potentials put them, and those tagged 2 moved as one body. The undoped stacks' and crystalline oxides' values were calculated beforehand in the DFT code, with the same PAW files. A threshold shift is the vacuum step of a blank, which is the same stack with a layer of HfO₂, less this stack's.", "check_against_measurements": "This method missed its check: for six elements, differences between mean shifts were 0.32 V off, where 0.25 was allowed and predicting no change gives 0.44. That supports a large change's direction, and not its size. The other quantities are unchecked. No measured shift was compared for Na. No measured shift was compared for W.", "limits": "There is no silicon channel, gate metal or fixed charge, and the layer was put at the interface by hand. The potentials have no explicit long-range electrostatics. PET-MAD's energies favour large dipoles more than r²SCAN's do, so it probably exaggerates differences between layers. The slab's free faces can set its gap. The melt's height is fixed by an assumed volume for each oxide, which the added thickness mostly repeats.", "note": "This is one small glass. Its step scatters from glass to glass by 0.6 to 1.2 V, depending on the layer, so only the mean of many is a prediction. A state's shares are as the DFT code divides it among the atoms, and another division would give other shares.", "zero_of_the_shifts": "The blank only adds HfO₂ to HfO₂, which should shift nothing, yet its vacuum step lies 0.26 ± 0.05 V from that of the stack with no layer, for an unknown cause. So the zero of these shifts is unsure by about that much, and those from the blank were mostly more negative than the measured ones.", "threshold_shift_of_all_cells_V": {"mean": -0.614, "standard_error": 0.08, "cells": 126, "mean_from_the_stack_with_no_layer": -0.355}, "r2SCAN": {"vacuum_step_hafnia_less_silica_eV": -0.905, "slab_gap_eV": 2.883, "highest_filled_state_shares": {"Si": 0.0, "O": 0.95, "Hf": 0.05, "W": 0.0, "Na": 0.0}, "lowest_empty_state_shares": {"Si": 0.0, "O": 0.39, "Hf": 0.07, "W": 0.54, "Na": 0.0}, "threshold_shift_V": -0.789, "largest_force_left_eV_per_angstrom": 0.101, "dopants": {"Na": {"effective_coordination_number": 4.71, "oxygen_bond_angstrom": 2.515, "share_of_its_oxygens_on_Si": 0.45, "share_of_its_oxygens_on_Hf": 0.36}, "W": {"effective_coordination_number": 4.26, "oxygen_bond_angstrom": 1.825, "share_of_its_oxygens_on_Si": 0.14, "share_of_its_oxygens_on_Hf": 0.69}}, "Si_O_Si_bridges": 45, "oxygens_on_one_Si": 6, "O_O_bonds": 0}, "structure_from_the_learned_potentials": {"cell_angstrom": [10.5, 10.5, 30.0], "elements": "Si O O O O O Si O O O O O Si Si O Si O O O Si O O O Si O Si Si Si O O Si Si O Si Si Si O O O Si Si O Si O O Si O O O O O Si O Si O O O O Si O Si O Si O O O O O O O O O O O O O O O Hf Hf O O O O O Hf Hf Hf Hf O O O O O O O Hf O Hf Hf O Hf O Hf Hf O O O O O Hf O O O O O O Hf O O O Hf O O Hf Hf O Hf O O Hf O Hf Hf O Hf O O O O O O Hf Hf W O O O O O O W O O W O Na O O O W Na O W O O O W O O O", "tags": "110111110011111110000100100001110110001000001000001010101010001011100111111222121221212111212211212222212221112112122112121111122212212211122211111111111111111111111111111", "positions_angstrom": [[9.99, 2.13, 14.235], [1.269, 7.348, 19.348], [5.498, 1.942, 7.628], [3.258, 9.505, 13.686], [4.248, 6.944, 14.08], [3.613, 7.408, 10.007], [2.42, 6.652, 9.249], [0.425, 3.49, 14.037], [8.62, 5.064, 6.529], [3.021, 6.167, 7.835], [1.863, 0.762, 11.277], [4.269, 1.486, 12.164], [4.727, 8.525, 10.296], [6.956, 2.03, 15.104], [7.914, 3.799, 11.153], [6.946, 4.576, 12.283], [3.216, 3.352, 13.687], [2.45, 4.68, 5.626], [6.457, 4.384, 7.858], [3.416, 8.642, 6.09], [3.221, 0.674, 7.268], [8.31, 5.761, 9.06], [1.993, 8.897, 6.886], [6.089, 3.212, 6.806], [3.359, 3.708, 19.578], [8.752, 9.887, 7.151], [2.376, 6.126, 6.32], [6.188, 8.374, 7.641], [5.011, 3.895, 5.803], [3.723, 1.852, 9.726], [0.978, 4.887, 11.262], [3.435, 0.847, 10.947], [9.232, 0.253, 5.851], [1.841, 4.248, 13.82], [8.428, 5.28, 10.589], [0.744, 7.982, 7.412], [3.233, 3.182, 7.621], [9.786, 8.64, 7.323], [1.119, 7.595, 8.953], [7.53, 5.58, 7.645], [8.826, 3.444, 6.43], [0.48, 1.343, 7.469], [0.002, 1.269, 5.909], [3.533, 9.895, 5.059], [1.946, 5.376, 10.087], [3.462, 3.5, 6.022], [7.404, 2.807, 5.959], [4.726, 8.61, 7.023], [8.807, 0.345, 8.47], [3.287, 2.171, 5.115], [5.425, 3.969, 12.262], [3.953, 1.818, 8.17], [10.368, 1.365, 12.823], [2.821, 0.724, 5.662], [1.127, 3.282, 11.397], [9.991, 2.781, 5.502], [3.998, 10.462, 19.432], [9.069, 2.975, 7.972], [4.63, 2.784, 13.045], [6.768, 6.92, 7.223], [9.789, 1.638, 8.529], [0.836, 6.633, 6.482], [0.591, 1.755, 11.414], [7.237, 9.408, 6.977], [3.981, 9.945, 10.401], [10.196, 1.69, 10.078], [9.408, 4.028, 16.278], [3.229, 7.18, 5.409], [1.272, 0.677, 5.148], [7.279, 6.03, 11.528], [8.349, 2.135, 14.258], [5.963, 8.52, 9.247], [1.105, 2.087, 20.59], [8.981, 5.307, 21.254], [4.084, 5.528, 17.765], [10.119, 5.367, 24.891], [2.062, 5.373, 24.931], [7.63, 3.625, 23.123], [2.75, 1.741, 19.222], [0.914, 0.118, 24.511], [1.009, 5.251, 20.741], [10.156, 3.617, 22.934], [2.063, 8.866, 24.931], [6.255, 5.346, 20.946], [4.863, 5.379, 24.872], [10.456, 0.286, 20.772], [3.494, 8.872, 23.396], [10.282, 3.563, 20.848], [7.908, 5.394, 15.572], [1.513, 0.061, 19.159], [4.865, 1.878, 24.874], [1.156, 2.51, 17.945], [10.156, 7.119, 22.935], [4.905, 7.124, 22.914], [1.225, 5.324, 17.785], [9.145, 1.886, 21.316], [8.747, 5.375, 23.419], [5.159, 8.07, 16.78], [8.746, 1.875, 23.418], [0.914, 7.12, 24.513], [7.632, 7.127, 23.123], [6.155, 0.127, 24.506], [4.864, 8.876, 24.87], [2.432, 8.933, 19.842], [0.915, 3.618, 24.513], [2.376, 0.119, 23.113], [4.904, 3.622, 22.918], [6.082, 1.722, 21.17], [7.801, 9.005, 17.423], [3.741, 7.342, 19.444], [6.156, 3.626, 24.506], [9.417, 3.881, 18.976], [7.42, 5.652, 17.532], [7.304, 5.377, 24.935], [3.725, 1.683, 21.16], [2.378, 3.622, 23.116], [10.119, 8.875, 24.89], [7.872, 8.988, 19.517], [9.985, 5.441, 11.022], [2.065, 1.868, 24.93], [6.489, 0.215, 19.227], [6.156, 7.126, 24.503], [3.782, 5.496, 21.248], [1.79, 7.785, 16.376], [2.555, 5.636, 19.469], [7.76, 5.34, 19.535], [3.827, 8.974, 21.366], [3.495, 1.871, 23.399], [7.306, 1.878, 24.941], [7.628, 0.128, 23.124], [5.042, 3.638, 20.776], [7.303, 8.878, 24.936], [3.494, 5.374, 23.398], [5.145, 7.149, 20.852], [2.375, 7.122, 23.111], [8.746, 8.877, 23.417], [8.933, 8.764, 21.328], [6.794, 3.145, 16.278], [4.404, 1.956, 17.851], [4.903, 0.125, 22.917], [10.123, 1.869, 24.887], [10.154, 0.115, 22.932], [10.334, 7.165, 20.807], [6.371, 1.891, 17.959], [4.679, 8.501, 13.527], [9.324, 10.248, 19.312], [0.997, 8.98, 21.222], [9.024, 9.75, 14.992], [6.249, 9.028, 20.968], [6.328, 7.063, 19.116], [6.818, 0.66, 16.005], [5.24, 0.173, 20.799], [7.527, 4.647, 13.771], [7.673, 7.412, 15.243], [9.942, 2.728, 17.382], [10.456, 1.65, 15.726], [1.783, 9.88, 15.473], [8.598, 1.688, 17.809], [5.291, 8.272, 11.789], [6.074, 9.303, 14.378], [7.559, 9.182, 15.667], [4.297, 3.78, 16.17], [5.608, 2.219, 14.195], [5.545, 6.474, 17.325], [5.812, 5.619, 15.745], [6.452, 3.506, 19.213], [9.958, 6.359, 15.616], [1.096, 6.2, 16.25], [2.15, 5.107, 15.182], [1.618, 5.374, 12.677], [8.895, 7.105, 19.387]]}, "structure_after_r2SCAN": {"cell_angstrom": [10.5, 10.5, 30.0], "elements": "Si O O O O O Si O O O O O Si Si O Si O O O Si O O O Si O Si Si Si O O Si Si O Si Si Si O O O Si Si O Si O O Si O O O O O Si O Si O O O O Si O Si O Si O O O O O O O O O O O O O O O Hf Hf O O O O O Hf Hf Hf Hf O O O O O O O Hf O Hf Hf O Hf O Hf Hf O O O O O Hf O O O O O O Hf O O O Hf O O Hf Hf O Hf O O Hf O Hf Hf O Hf O O O O O O Hf Hf W O O O O O O W O O W O Na O O O W Na O W O O O W O O O", "tags": "110111110011111110000100100001110110001000001000001010101010001011100111111222121221212111212211212222212221112112122112121111122212212211122211111111111111111111111111111", "positions_angstrom": [[10.186, 2.134, 14.26], [1.651, 7.339, 19.444], [5.498, 1.942, 7.628], [3.404, 9.495, 13.798], [4.44, 6.969, 14.224], [3.629, 7.504, 9.976], [2.456, 6.691, 9.251], [0.622, 3.487, 14.048], [8.62, 5.064, 6.529], [3.021, 6.167, 7.835], [1.988, 0.831, 11.299], [4.44, 1.532, 12.181], [4.786, 8.553, 10.341], [7.166, 2.018, 15.154], [8.095, 3.836, 11.178], [7.157, 4.596, 12.344], [3.393, 3.388, 13.679], [2.45, 4.68, 5.626], [6.457, 4.384, 7.858], [3.416, 8.642, 6.09], [3.221, 0.674, 7.268], [8.324, 5.765, 9.057], [1.993, 8.897, 6.886], [6.089, 3.212, 6.806], [3.724, 3.688, 19.68], [8.752, 9.887, 7.151], [2.376, 6.126, 6.32], [6.188, 8.374, 7.641], [5.011, 3.895, 5.803], [3.796, 1.888, 9.733], [1.068, 4.926, 11.274], [3.563, 0.909, 10.984], [9.232, 0.253, 5.851], [2.02, 4.273, 13.841], [8.538, 5.328, 10.592], [0.744, 7.982, 7.412], [3.233, 3.182, 7.621], [9.786, 8.64, 7.323], [1.126, 7.592, 8.95], [7.53, 5.58, 7.645], [8.826, 3.444, 6.43], [0.48, 1.343, 7.469], [0.002, 1.269, 5.909], [3.533, 9.895, 5.059], [2.064, 5.414, 10.124], [3.462, 3.5, 6.022], [7.404, 2.807, 5.959], [4.726, 8.61, 7.023], [8.807, 0.345, 8.47], [3.287, 2.171, 5.115], [5.644, 3.979, 12.345], [3.953, 1.818, 8.17], [10.502, 1.375, 12.826], [2.821, 0.724, 5.662], [1.147, 3.32, 11.346], [9.991, 2.781, 5.502], [4.395, 10.455, 19.527], [9.069, 2.975, 7.972], [4.824, 2.799, 13.104], [6.768, 6.92, 7.223], [9.789, 1.638, 8.529], [0.836, 6.633, 6.482], [0.675, 1.779, 11.396], [7.237, 9.408, 6.977], [4.11, 10.003, 10.458], [10.262, 1.651, 10.068], [9.739, 4.012, 16.328], [3.229, 7.18, 5.409], [1.272, 0.677, 5.148], [7.424, 6.055, 11.578], [8.545, 2.141, 14.291], [5.994, 8.523, 9.254], [1.494, 2.101, 20.645], [9.372, 5.292, 21.322], [4.421, 5.511, 17.856], [10.544, 5.351, 24.981], [2.487, 5.357, 25.02], [8.055, 3.609, 23.212], [3.128, 1.728, 19.286], [1.339, 0.102, 24.601], [1.396, 5.232, 20.82], [10.581, 3.601, 23.024], [2.488, 8.851, 25.02], [6.66, 5.334, 21.035], [5.288, 5.363, 24.962], [10.85, 0.266, 20.853], [3.919, 8.856, 23.486], [10.667, 3.548, 20.938], [8.196, 5.362, 15.638], [1.899, 0.051, 19.298], [5.29, 1.862, 24.964], [1.509, 2.439, 17.941], [10.581, 7.103, 23.024], [5.33, 7.108, 23.004], [1.578, 5.336, 17.859], [9.55, 1.866, 21.4], [9.172, 5.359, 23.508], [5.538, 8.076, 16.881], [9.171, 1.859, 23.508], [1.339, 7.104, 24.603], [8.057, 7.111, 23.213], [6.58, 0.111, 24.596], [5.288, 8.86, 24.96], [2.816, 8.915, 19.948], [1.34, 3.603, 24.603], [2.801, 0.103, 23.202], [5.328, 3.606, 23.008], [6.489, 1.718, 21.234], [8.131, 8.996, 17.46], [4.13, 7.325, 19.536], [6.581, 3.61, 24.595], [9.81, 3.843, 19.03], [7.759, 5.624, 17.598], [7.728, 5.361, 25.025], [4.132, 1.673, 21.241], [2.803, 3.606, 23.206], [10.544, 8.859, 24.98], [8.275, 8.991, 19.581], [10.101, 5.536, 10.993], [2.49, 1.852, 25.02], [6.874, 0.21, 19.29], [6.581, 7.111, 24.593], [4.188, 5.483, 21.326], [2.002, 7.805, 16.391], [2.937, 5.619, 19.55], [8.136, 5.324, 19.61], [4.237, 8.95, 21.451], [3.92, 1.856, 23.488], [7.731, 1.862, 25.03], [8.053, 0.112, 23.214], [5.43, 3.627, 20.859], [7.728, 8.862, 25.026], [3.919, 5.358, 23.488], [5.535, 7.139, 20.94], [2.8, 7.106, 23.201], [9.171, 8.862, 23.507], [9.338, 8.764, 21.398], [7.08, 3.142, 16.324], [4.77, 1.968, 17.94], [5.328, 0.109, 23.007], [10.548, 1.853, 24.977], [10.579, 0.099, 23.021], [10.72, 7.146, 20.89], [6.728, 1.876, 18.03], [4.832, 8.513, 13.618], [9.724, 10.236, 19.373], [1.395, 8.954, 21.324], [9.243, 9.695, 14.99], [6.657, 9.025, 21.052], [6.706, 7.034, 19.194], [7.066, 0.644, 16.05], [5.645, 0.165, 20.88], [7.79, 4.672, 13.809], [7.888, 7.389, 15.281], [10.281, 2.72, 17.442], [10.7, 1.614, 15.714], [1.218, 9.79, 15.229], [8.935, 1.675, 17.843], [5.325, 8.239, 11.835], [6.271, 9.3, 14.426], [7.784, 9.146, 15.719], [4.577, 3.758, 16.297], [5.789, 2.225, 14.273], [5.886, 6.469, 17.431], [6.112, 5.613, 15.845], [6.82, 3.496, 19.279], [10.18, 6.387, 15.757], [1.345, 6.207, 16.328], [2.346, 5.13, 15.195], [1.722, 5.38, 12.694], [9.274, 7.093, 19.462]]}, "run_times": ["melt and quench of 2 cells with the learned potential PET-MAD, 64 runs (171 atoms): 2,325 to 6,696 s each on 4 vCPUs (AMD EPYC, Intel Xeon).", "r²SCAN relaxation, 127 runs (171 atoms): 141 to 1,203 s each on 16 vCPUs (AMD EPYC, Intel Xeon).", "HSE06 single point, 4 runs (171 atoms): 728 to 1,085 s each on 16 vCPUs (AMD EPYC, Intel Xeon)."]}